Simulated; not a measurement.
{"formula": "MnNi3Cu4", "space_group": "C2/m", "property": "magnetocrystalline anisotropy and orbital moments", "method": {"name": "r²SCAN with spin–orbit coupling, in the projected form, by second variation, summed by tetrahedra", "program": "dft", "known_error": "On 20 ferromagnetic metals in our tests, given their measured structures and orders, it had the measured easy direction for 16 and the anisotropy constant within a factor of two for 10, but another order can reverse its sign. r²SCAN has no unique form for spins that can tilt. On 60 random magnets with small cells, in the DFT code but with smearing, older PAW data and coarser k-meshes, the spin–orbit part in its multicollinear form, which we trust less, differed from the projected form's by a median of 21%, and had the other sign for 6. In the projected form, second variation came within 10% of self-consistent runs for 56 of the 58 of those that had both."}, "notes": ["The anisotropy is for 0 K, and includes the dipolar energy. We haven't tested the orbital moments against measurements.", "An element's sites are numbered as they come in the structure.", "The remaining notes are on the crystal's structure and ground state.", "r²SCAN can give a metal moments that are too large, or that the real one lacks, and can choose the wrong order."], "structure": {"cell": {"a": 16.914, "b": 2.549, "c": 4.316, "beta": 103.98}, "sites": [["Mn", "2a", 0, 0, 0], ["Ni", "2d", 0, 0.5, 0.5], ["Ni", "4i", 0.3747, 0, 0.0303], ["Cu", "4i", 0.1253, 0, 0.4755], ["Cu", "4i", 0.2491, 0, 0.2482]], "relaxed_in": "r²SCAN", "starting_structure": "a calculated one from the Alexandria database"}, "values": {"anisotropy_constant_MJ_per_m3": 0.058, "anisotropy_energy_meV_per_magnetic_atom": 0.033, "easy_axis": "[0.23 −0.75 1]", "hard_axis": "[−0.34 −0.50 1]", "direction_is_clear_of_the_k_point_error": true, "orbital_moments_μB": {"spins along [0.23 −0.75 1]": {"Mn": 0.018, "Ni2": 0.003}, "spins along [0.03 1 0.25]": {"Mn": 0.017, "Ni2": 0.004}}}, "ground_state": {"method": "r²SCAN", "program": "dft", "energy_above_hull_meV_per_atom": 88, "magnetic_order": "antiferromagnetic"}, "notes_on_the_results": {"notes": ["In the calculated order, spins are opposed in all of the Mn–Mn pairs at 2.55 Å. The real crystal's pattern can be another.", "Spin–orbit coupling is added to the collinear state by second variation. In r²SCAN the spin moments within atomic spheres are Mn ±3.60, Ni2 ±0.04 μB.", "The easiest direction is [0.23 −0.75 1]. Spins along [0.03 1 0.25] cost 0.0326 meV per magnetic atom more, and along [−0.34 −0.50 1], the hardest, 0.0971. The barrier between the first two is K = 0.058 MJ/m³, to within about 0.010 from the k-points and how they are summed. The order has less symmetry than the crystal, and this is for the domain whose spins are reversed by the shortest step along [110] and kept by that along [1 −1 0].", "In meV per magnetic atom, the energy along [0.03 1 0.25] less that along [0.23 −0.75 1] is made of −0.041 from spin–orbit coupling in second variation with smearing, −0.011 from removing the smearing and +0.084 from the dipolar fields between the atoms (without a sample's shape). Half the change in each element's spin–orbit energy is Mn −0.037, Ni +0.015, Cu −0.019. That splits what two elements cause together equally between them, and would add up to the first part if second order were exact.", "Orbital moments are means over a site's atoms, projected on orthogonalised (Löwdin) atomic orbitals, in second variation, and positive where parallel to the atom's spin.", "The dipolar part is summed over the spin density of the run without spin–orbit coupling. It leaves out each atom's field on itself, taking an atom to be all the points that lie nearest to it. With touching spheres as the atoms, it would be +0.085 meV per magnetic atom, in place of +0.084.", "In its projected form, r²SCAN sees the spin density only along the direction that is being tested, so a tilt of the spins away from that direction has no exchange field.", "The finest k-mesh has 2,016 points. The directions' energies are summed on it by tetrahedra, which have no smearing but converge more slowly with the k-mesh. The density, the spin and orbital moments and the elements' shares have a Gaussian smearing of 0.1 eV. The PAW data and the cutoff, of 528 eV, are the defaults of the DFT code."]}, "run_times": {"this_property": ["r²SCAN single point (16 atoms, 252 k-points, spin-polarised): 20 s on 16 vCPUs (Intel Xeon).", "NumPy and SciPy, dipolar sum over the spin density: 2 s on 16 vCPUs (Intel Xeon).", "r²SCAN single point with force-theorem magnetic anisotropy, continued from the converged state (16 atoms, 252 k-points, 2,016-point k-mesh for the non-self-consistent bands, spin-polarised): 9.4 min on 16 vCPUs (Intel Xeon).", "Together these used 2.6 vCPU-hours."]}}